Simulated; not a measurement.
{"formula": "Mg2Cu2Ga", "space_group": "Immm", "property": "orbital make-up of the electronic states", "method": {"name": "r²SCAN, with Löwdin's projections of the states", "program": "our DFT code", "known_error": "In our tests on 61 crystals, our DFT code and VASP agreed within 0.05 eV on a centre and 1 point on a share nine times in ten, but another choice of orbitals often changes a share by 10 to 60% of itself, and typically moves a centre by 0.1 eV, or by 0.3 for an early metal's d and 0.7 for a metal's p."}, "notes": ["Our DFT code projects the states on free atoms' orbitals, made orthogonal by Löwdin's method, and our own script averages over energy, so counts and shares are approximate.", "A shell's centre is the mean energy of the middle 80% of its filled states, over all its element's atoms, and its marks are the means around their 10% and 90% points. Its count includes its share of the bonds, so a formally empty shell has one too.", "Energies are from the Fermi level, and states are counted down to −12 eV, or −17 for Ga 4s and Ga 4p. A shell may have gaps between its marks, so its centre is a mean and needn't be a level. Weight in a distant band can pull a mark far out, and the centre too.", "Densities of states are of both spins, and are converged to about 5%, except beside narrow peaks and in dips. Those at the Fermi level are averaged over about 0.1 eV, so beside a steep edge they take in its tail."], "caution": "Some of these results are doubtful; see the notes after them.", "structure": {"cell": {"a": 4.09, "b": 5.027, "c": 7.811}, "sites": [["Mg", "4i", 0, 0, 0.3075], ["Cu", "4g", 0, 0.2597, 0], ["Ga", "2b", 0, 0.5, 0.5]], "relaxed_in": "r²SCAN", "starting_structure": "a calculated one from the Alexandria database"}, "values": {"filled_shells": {"Cu 3d": {"electrons_per_atom": 9.8, "centre_eV": -3.47, "lower_mark_eV": -4.3, "upper_mark_eV": -2.6}, "Ga 4s": {"electrons_per_atom": 1.5, "centre_eV": -6.69, "lower_mark_eV": -8.9, "upper_mark_eV": -1.8}, "Ga 4p": {"electrons_per_atom": 3.4, "centre_eV": -3.12, "lower_mark_eV": -5.9, "upper_mark_eV": -0.6}}, "states_at_the_fermi_level_per_eV_per_atom": 0.28, "mean_states_per_eV_per_atom_in_ranges_from_the_fermi_level": {"−1.5 to 0 eV": 0.35, "−0.3 to 0 eV": 0.29, "0 to 0.3 eV": 0.27, "0 to 1.5 eV": 0.25}, "shares_at_the_fermi_level_percent": {"Ga 4p": 35, "Cu 3d": 11, "Ga 4s": 4, "the rest": 49}, "states_at_the_fermi_level_per_eV_per_atom_of_its_element": {"Cu 3d": 0.08, "Ga 4s": 0.057, "Ga 4p": 0.49}}, "ground_state": {"method": "r²SCAN", "program": "our DFT code", "energy_above_hull_meV_per_atom": 44, "magnetic_order": "none"}, "notes_on_the_results": {"notes": ["Within 1.5 eV of the Fermi level the density of states, per eV and atom and averaged over about 0.1 eV, is highest (0.41) at −0.75 eV. Within 1.5 eV of the Fermi level it is lowest (0.19) at +1.40 eV.", "The rest of the states lies in shells that aren't named, such as most elements' outer s, or in no orbital, as between the atoms. At the Fermi level it is so large that the named shells are a poor description. Most metals' empty p shells aren't projected on, so their neighbours' counts and shares take in part of that weight."]}, "run_times": {"this_property": ["Our DFT code, r²SCAN single point with density of states (5 atoms, 10×10×10 k-mesh, 18×18×18 k-mesh for the density of states): 16 s on 16 vCPUs (AMD EPYC)."]}}